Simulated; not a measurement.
{"formula": "P2S7", "space_group": "P2_1/c", "property": "point defect", "of": {"defect": "S vacancy", "site": ["S", "4e", 0.4476, 0.0969, 0.6187]}, "method": {"name": "r²SCAN+rVV10 supercell at one k-point, searched from several starting structures in PBEsol, corrected for its size, and set against HSE06's band edges", "program": "VASP 6.6.1, with our DFT code for the band edges and the permittivity, and pydefect 0.10.1 for the correction", "known_error": "Seven anion vacancies' levels were 0.6 eV from measured ones on average; formation energies were 0.5 eV off for Schottky and Frenkel pairs, nearly all in halides, and a like calculation of neutral oxygen vacancies was 0.8 eV off."}, "notes": ["The remaining notes are on the crystal's structure and ground state.", "The gap in r²SCAN+rVV10 is typically 20 to 30% too narrow, by our tests."], "caution": "Some of these results are doubtful; see the notes after them.", "values": {"host_band_gap_eV": 2.96, "stable_charges": [0], "further_charges_may_be_stable": true, "transition_levels": [], "formation_energy_with_fermi_level_at_valence_band_top_eV": {"0": 0.6}, "formation_energy_with_fermi_level_in_mid_gap_eV": 0.6, "growth_for_these_energies": {"favours_the_defect": "most", "chemical_potentials_from_elements_at_0_K_eV": {"S": -0.04}, "in_equilibrium_with": ["solid P₄S₁₀ from the Materials Project"]}, "opposite_growth": {"chemical_potentials_from_elements_at_0_K_eV": {"S": 0.0}, "in_equilibrium_with": ["elemental S"], "adds_to_formation_energy_eV": 0.04}}, "structure": {"cell": {"a": 6.506, "b": 10.755, "c": 12.64, "beta": 93.64}, "sites": [["P", "4e", 0.02, 0.1824, 0.1005], ["P", "4e", 0.3432, 0.7059, 0.8197], ["S", "4e", 0.0325, 0.6461, 0.8224], ["S", "4e", 0.0766, 0.2204, 0.9414], ["S", "4e", 0.1533, 0.6571, 0.1058], ["S", "4e", 0.2336, 0.0708, 0.1548], ["S", "4e", 0.2875, 0.6205, 0.3942], ["S", "4e", 0.404, 0.7404, 0.6605], ["S", "4e", 0.4476, 0.0969, 0.6187]], "relaxed_in": "r²SCAN+rVV10", "starting_structure": "a calculated one from the Materials Project"}, "ground_state": {"method": "r²SCAN+rVV10", "program": "our DFT code", "energy_above_hull_meV_per_atom": 0, "magnetic_order": "none"}, "notes_on_the_results": {"notes": ["Charges from +2 to −2 were calculated, in a supercell of 72 atoms whose images lie 12.6 Å apart. There, at one mean-value k-point, away from Γ, VASP relaxed eleven defect structures with PBEsol, and then, with r²SCAN+rVV10, the best at each charge that the defect held. A relaxation stops, often at its first step in the second functional, once it is predicted to gain under 4 meV more in the first or 8 meV in the second, and that gain is counted. One that runs out of steps may have up to 50 meV left. The size correction (after Kumagai and Oba) uses a static permittivity of 4.6 to 6.9 by axis. Of three sites it is on the one that is lowest at a charge of 0, by 0.06 and 1.06 eV in PBEsol. Its other charges were started only there, and on another site its levels may differ. Of the seven sites that S has, only three were calculated.", "Aligned by the mean electrostatic potential, HSE06's valence-band top lies 0.37 eV below r²SCAN+rVV10's, and its conduction-band bottom 0.34 eV above r²SCAN+rVV10's, whose gap is 2.26 eV with the supercell's settings. Unless it is said below, a deep level stays put while those edges move, so its depth changes by that edge's shift.", "At a charge of 0, its nearest P (at first 1.92 Å away) moves about 0.05 Å inwards. At a charge of −2, one S atom nearby moves 1.2 Å, to lie between two empty sites, and then has 1 P at 1.98 Å.", "The following capture's numbers are only for information, and aren't settled, since the energy of one of its two charges isn't. At a charge of −2 the defect can capture a hole from the valence-band top, which frees 2.58 eV. The atoms then move, by 5.0 amu^½ Å in mass-weighted distance, and give 0.57 eV to phonons, so the emission peaks at 2.01 eV. Of that relaxation, 0.05 eV is the correction for the cell's size, mostly for the ions' polarisation beyond it. The motion and its forces are only those within the cell. By the forces that set off that motion, the phonons' mean energy is 28 meV, and so the Huang–Rhys factor is 20. That makes the band 0.30 eV wide at half its height in the cold, and 0.42 eV at 300 K. The two states' parabolas cross 1.8 eV up, which is the classical barrier to capture without light. Any error in HSE06's gap passes into these energies. This capture is at the level (−1/−2), 2.58 eV above the valence-band top and 0.39 eV below the conduction-band bottom. That isn't among the levels above, since the state at a charge of −1 misses being stable by 0.07 eV where it comes nearest. In that state, with one unpaired electron and 71% of the atoms' spin on one P and two S, its nearest P (at first 1.92 Å away) moves about 0.1 Å inwards.", "At a charge of −2, but for the move of the conduction-band bottom to HSE06's, electrons are bound hardly more deeply than in the perfect crystal, if at all, and may lie on the host. So that charge isn't counted. Whether a charge more negative than 0 is stable isn't known, since that turns on an energy that this method can't give.", "These numbers aren't settled, and are only for information. With the Fermi level at the valence-band top, the formation energy came out at 3.33 eV at a charge of −1 and 5.90 eV at −2. Counted from the valence-band top, the runs put the level (0/−2) at 2.65 eV.", "Only the nearest neighbours are listed, so longer bonds may be left out. HSE06 often makes so wide a gap too narrow, by a few tenths of an eV or, in the widest, by over 2 eV, so levels may lie further from one edge or both than is given, and one just inside the true gap may be missed. The edges' error also passes into the formation energies of charged states, and of those with a shallow or localised carrier."]}, "run_times": {"this_property": ["Our DFT code, r²SCAN single point (36 atoms, 12 k-points): 14 s on 4 vCPUs (AMD EPYC).", "Our DFT code, r²SCAN single point (36 atoms, 54 k-points): 11 s on 16 vCPUs (AMD EPYC).", "Our DFT code, r²SCAN single point with band energies, 3 runs (36 atoms, 12 k-points): from 10 s (bands at 9 k-points) to 25 s (bands at 61 k-points) on 16 vCPUs (AMD EPYC), summing to 51 s.", "Our DFT code, HSE06 single point with band energies (36 atoms, 8 k-points, bands at 2 k-points): 2.9 min on 32 vCPUs (AMD EPYC).", "Our DFT code, r²SCAN single point with band energies (36 atoms, 24 k-points, bands at 4 k-points): 12 s on 16 vCPUs (AMD EPYC).", "Our DFT code, r²SCAN DFPT Γ-point phonons, permittivity and Born charges with their ground state (36 atoms, 24 k-points, further k-points of its own for the field's response): 3.0 min on 16 vCPUs (AMD EPYC).", "pydefect, finite-size charge corrections, 11 runs: 2 to 3 s each on 4 vCPUs (AMD EPYC), summing to 28 s.", "Its runs, timed or not, include those on the perfect crystal, and any on an element, but not those behind its hull of competing phases."]}}